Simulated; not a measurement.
{"formula": "ZrO2", "space_group": "P2_1/c", "property": "point defect", "of": {"defect": "Zr vacancy"}, "method": {"name": "HSE06 supercell at one k-point, with the atoms held where r²SCAN left them after a search in PBEsol, and corrected for its size", "program": "VASP 6.6.1, with our DFT code for the band gap and the permittivities, and pydefect 0.10.1 for the correction"}, "notes": ["Charges from +4 to −4 were calculated, in a supercell of 72 atoms whose images lie 9.6 Å apart. There, at one mean-value k-point, away from Γ, VASP relaxed 97 defect structures with PBEsol, and then, with r²SCAN, the best at each charge that the defect held. A relaxation stops, often at its first step in the second functional, once it is predicted to gain under 4 meV more in the first or 8 meV in the second, and that gain is counted. One that runs out of steps may have up to 50 meV left. The size correction (after Kumagai and Oba) uses a static permittivity of 17 to 23 by axis.", "The remaining notes are on the crystal's structure and ground state.", "The gap in r²SCAN is typically 20 to 30% too narrow, by our tests."], "caution": "Some of these results are doubtful; see the notes after them.", "structure": {"cell": {"a": 5.154, "b": 5.226, "c": 5.331, "beta": 99.41}, "sites": [["Zr", "4e", 0.2239, 0.0421, 0.2903], ["O", "4e", 0.0503, 0.7573, 0.0222], ["O", "4e", 0.4311, 0.1671, 0.6554]], "relaxed_in": "r²SCAN", "starting_structure": "a calculated one from the Open Quantum Materials Database"}, "values": {"stable_charges": null, "transition_levels": null}, "ground_state": {"method": "r²SCAN", "program": "our DFT code", "energy_above_hull_meV_per_atom": 0, "magnetic_order": "none"}, "notes_on_the_results": {"notes": ["VASP then ran HSE06 on ten of the defect's structures and on the perfect cell, with the atoms held. Those are the states that were stable in r²SCAN or might become so, and the hybrid hasn't tested any other charge. The valence-band top is the perfect cell's highest level, moved by r²SCAN's step from its k-point to the true top, and the gap of 5.2 eV is HSE06's by our DFT code.", "Its levels in HSE06 aren't settled, since not every run finished soundly.", "Counting from the valence-band top, the study from r²SCAN's energies, in the same gap, has (+4/+3) at 0.11 eV; (+3/+1) at 0.59 eV; (+1/0) at 0.93 eV; (0/−1) at 1.85 eV; (−1/−4) at 1.89 eV. Not all of that study's levels are settled.", "These further numbers aren't settled. By HSE06's own states, at +4, +3, +1, 0, −1, −2, −3 and −4, (+3/+1) lies 0.72 eV above the valence-band top, (+1/0) lies 0.86 eV above the valence-band top, the metastable (−3/−4) lies 1.70 eV above the valence-band top and (0/−4) lies 1.98 eV above the valence-band top.", "The remaining notes are on the crystal's structure and ground state.", "The crystal's relaxation moved far from the starting structure."], "on_the_method": {"known_error": "This sort of defect wasn't checked systematically, but donors' levels deeper than 0.1 eV were 0.3 eV from measured ones on average, and anion vacancies' 0.5 eV."}}, "run_times": {"this_property": ["Our DFT code, r²SCAN single point (12 atoms, 72 k-points): 22 s on 4 vCPUs (Intel Xeon).", "Our DFT code, HSE06 single point with band energies (12 atoms, 40 k-points, bands at 3 k-points): 31 s on 16 vCPUs (AMD EPYC).", "Our DFT code, r²SCAN single point with band energies (12 atoms, 126 k-points, bands at 4 k-points): 12 s on 4 vCPUs (Intel Xeon).", "Our DFT code, r²SCAN DFPT Γ-point phonons, permittivity and Born charges with their ground state (12 atoms, 72 k-points, further k-points of its own for the field's response): 23 s on 16 vCPUs (AMD EPYC).", "pydefect, finite-size charge corrections, 103 runs: 2 to 4 s each on 4 vCPUs, summing to 4.8 min.", "Its runs, timed or not, include those on the perfect crystal, and the semilocal search for the defect's structures."]}}